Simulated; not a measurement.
{"formula": "Cu2MgSiSe4", "space_group": "I-42m", "property": "piezoelectric response", "method": {"name": "r²SCAN, from the Berry phases and stresses of strained cells, the Born charges and the vibrations at Γ, at 0 K", "program": "dft", "known_error": "In our tests of r²SCAN on three crystals like wurtzite, d₃₃ was 2 to 20% from the measured one, and a soft crystal's coefficients, or those whose electrons' and atoms' parts largely cancel, can be much further off."}, "notes": ["The coefficients are the independent ones of one domain, in Voigt's notation, with x along a and y in the plane of a and b. e is for a held strain, and d for a free crystal.", "The remaining notes are on the crystal's structure and ground state.", "r²SCAN puts Cu's and Ag's filled d levels too high, so such a compound's gap is typically 0.6 to 1.1 eV too narrow, and can close."], "caution": "Some of these results are doubtful; see the notes after them.", "structure": {"cell": {"a": 5.681, "c": 10.869}, "sites": [["Cu", "4d", 0, 0.5, 0.25], ["Mg", "2a", 0, 0, 0], ["Si", "2b", 0, 0, 0.5], ["Se", "8i", 0.228, 0.228, 0.3718]], "relaxed_in": "r²SCAN", "starting_structure": "a calculated one from the Open Quantum Materials Database"}, "values": {"largest_longitudinal_e_C_per_m2": 0.14, "largest_longitudinal_d_pC_per_N": 1.9, "largest_shear_d_pC_per_N": 4.5, "size_of_hydrostatic_d_pC_per_N": 0.0, "largest_longitudinal_g_mV_m_per_N": 23.0, "largest_thickness_coupling_k2_percent": 0.2, "largest_shear_thickness_coupling_k2_percent": 0.6, "largest_clamped_film_e31f_C_per_m2": 0.16, "largest_harvesting_figure_GPa": 0.3, "e_C_per_m2": {"e14": -0.1, "e36": -0.16}, "d_pC_per_N": {"d14": -2.7, "d36": -4.5}, "elastic_constants_GPa": {"C11": 91.5, "C12": 58.8, "C13": 54.6, "C33": 83.4, "C44": 36.1, "C66": 36.0}}, "ground_state": {"method": "r²SCAN", "program": "dft", "energy_above_hull_meV_per_atom": 15, "magnetic_order": "none"}, "notes_on_the_results": {"notes": ["The longitudinal e is largest in size along (x, y, z) = (0.58, 0.58, 0.58), at −0.14 C/m². Of that, +0.62 comes from the electrons with the atoms held, and −0.76 from the atoms' shifts.", "A plate's most nearly longitudinal thickness vibration has a coupling k² of up to 0.2%, with the plate's normal along (x, y, z) = (0.57, 0.57, 0.59). Along it, the static permittivity with the cell held is 9.3, and the stiffness against stretching is 115 GPa. A shear thickness vibration's k² is up to 0.6%, with the normal along (x, y, z) = (0.71, 0.00, 0.70). Its motion is along (x, y, z) = (0.00, 1.00, 0.00), with an e of 0.13 C/m² in size and a stiffness at zero field of 36.0 GPa. The static permittivity along that normal is 9.3.", "In a film that its substrate holds in the plane, the transverse coefficient e₃₁,f, which is the charge on its faces for a stretch in the plane, is up to 0.16 C/m² in size, with the film's normal along c. With that normal, e₃₁,f is −0.16 C/m² for a stretch along (x, y, z) = (0.71, 0.71, 0.00), against +0.16 for one across that. Of the −0.16, +0.50 comes from the electrons with the atoms held, and −0.66 from the atoms' shifts. The harvesting figure e₃₁,f²/ε is up to 0.3 GPa, with the normal along c, where the film's relative permittivity is 9.4.", "In size, the largest longitudinal d is 1.9 pC/N, along (x, y, z) = (0.58, 0.58, 0.58). The largest voltage coefficient g of a plate with electrodes on its faces, which is d over the free crystal's permittivity, both along its normal, is 23.0 mV m/N, along (x, y, z) = (0.58, 0.58, 0.57). The largest shear coefficient of any cut is 4.5 pC/N in size, with the field along c, and the shear in the plane normal to the field. The crystal isn't polar, so an equal pressure on all sides gives no polarisation.", "The electrons' and the atoms' parts largely cancel, so e and the figures that follow from it are rough."]}, "run_times": {"this_property": ["r²SCAN DFPT Γ-point phonons, permittivity and Born charges with their ground state (8 atoms, 147 k-points, further k-points of its own for the field's response): 39 s on 16 vCPUs (AMD EPYC).", "r²SCAN single point with Berry-phase polarisation, 5 runs (8 atoms, 6×6×6 k-mesh): 32 to 56 s each on 4 vCPUs (AMD EPYC), summing to 3.8 min.", "Together these used 26 vCPU-minutes."]}}